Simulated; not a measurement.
{"formula": "Ag2Br4Cl", "space_group": "C2/m", "property": "orbital make-up of the electronic states", "method": {"name": "r²SCAN+rVV10, with Löwdin's projections of the states", "program": "our DFT code", "known_error": "In our tests on 61 crystals, our DFT code and VASP agreed within 0.05 eV on a centre and 1 point on a share nine times in ten, but another choice of orbitals often changes a share by 10 to 60% of itself, and typically moves a centre by 0.1 eV, or by 0.3 for an early metal's d and 0.7 for a metal's p."}, "notes": ["Our DFT code projects the states on free atoms' orbitals, made orthogonal by Löwdin's method, and our own script averages over energy, so counts and shares are approximate.", "A shell's centre is the mean energy of the middle 80% of its filled states, over all its element's atoms, and its marks are the means around their 10% and 90% points. Its count includes its share of the bonds, so a formally empty shell has one too.", "Energies are from the Fermi level, and states are counted down to −12 eV, or −17 for Br 4p and Cl 3p. A shell may have gaps between its marks, so its centre is a mean and needn't be a level. Weight in a distant band can pull a mark far out, and the centre too.", "Densities of states are of both spins, and are converged to about 5%, except beside narrow peaks and in dips. Those at the Fermi level are averaged over about 0.1 eV, so beside a steep edge they take in its tail.", "The rest of the states lies in shells that aren't named, such as most elements' outer s, or in no orbital, as between the atoms. Most metals' empty p shells aren't projected on, so their neighbours' counts and shares take in part of that weight.", "These states are calculated without spin–orbit coupling, which would split Br 4p."], "caution": "The crystal's structure or ground state is in some doubt; see the notes after the results.", "structure": {"cell": {"a": 13.166, "b": 7.946, "c": 7.85, "beta": 109.96}, "sites": [["Ag", "2a", 0, 0, 0], ["Ag", "2c", 0, 0, 0.5], ["Ag", "4e", 0.25, 0.25, 0], ["Br", "4i", 0.2728, 0, 0.5396], ["Br", "4i", 0.3545, 0, 0.8735], ["Br", "8j", 0.0502, 0.2265, 0.74], ["Cl", "4i", 0.1999, 0, 0.2003]], "relaxed_in": "r²SCAN+rVV10", "starting_structure": "a calculated one from the Alexandria database"}, "values": {"filled_shells": {"Ag 4d": {"electrons_per_atom": 9.8, "centre_eV": -2.83, "lower_mark_eV": -4.6, "upper_mark_eV": -1.0}, "Br 4p": {"electrons_per_atom": 5.2, "centre_eV": -2.45, "lower_mark_eV": -5.0, "upper_mark_eV": -0.5}, "Cl 3p": {"electrons_per_atom": 5.4, "centre_eV": -3.08, "lower_mark_eV": -5.2, "upper_mark_eV": -0.6}}, "states_at_the_fermi_level_per_eV_per_atom": 0.26, "mean_states_per_eV_per_atom_in_ranges_from_the_fermi_level": {"−1.5 to 0 eV": 0.97, "−0.3 to 0 eV": 1.16, "0 to 0.3 eV": 0.29, "0 to 1.5 eV": 0.095}, "shares_at_the_fermi_level_percent": {"Br 4p": 52, "Ag 4d": 32, "Cl 3p": 15, "the rest": 2}, "states_at_the_fermi_level_per_eV_per_atom_of_its_element": {"Ag 4d": 0.29, "Br 4p": 0.24, "Cl 3p": 0.28}}, "ground_state": {"method": "r²SCAN+rVV10", "program": "our DFT code", "energy_above_hull_meV_per_atom": 37, "magnetic_order": "none"}, "notes_on_the_results": {"notes": ["Within 1.5 eV of the Fermi level the density of states, per eV and atom and averaged over about 0.1 eV, is highest (1.74) at the lower end of that range. Within 1.5 eV of the Fermi level it is lowest (0.000) at +1.15 eV.", "The remaining notes are on the crystal's structure and ground state.", "The crystal's relaxation began in space group P-1 with 14 atoms in the primitive cell, and ended within 0.03 Å of the higher symmetry of space group C2/m.", "By the formula's charges, there are holes on its Ag or its anions, which r²SCAN+rVV10 may spread too far. So the real crystal may have moments or a gap, as most other salts with such holes do in our calculations."]}, "run_times": {"this_property": ["Our DFT code, r²SCAN+rVV10 single point with density of states (14 atoms, 180 k-points, 900-point k-mesh for the density of states): 2.2 min on 16 vCPUs (Intel Xeon)."]}}